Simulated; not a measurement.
{"fragment": "Si2H6", "formula": "Si2H6", "face": "MnP-type RhSi(011)", "about": "Part of a network of reactions for the thermal atomic layer deposition of RhSi on itself. The slab was cut from the crystal at rev-vdW-DF2's lattice (a = 5.570, b = 3.107, c = 6.393 Å), and is 7.0 Å thick, with its lowest 50% of atoms held and Si outermost. In rev-vdW-DF2 it had the lowest surface energy of 38 endings of 9 low-index faces that aren't polar, each in its smallest cell, at chemical potentials midway between those of the film's equilibria with its two neighbouring solids. In rev-vdW-DF2's tests of this slab with Cl, CO and an adatom, a finer k-mesh than the energies' moved an energy of adsorption by up to 0.02 eV (1.2%), and more held layers by 0.05 eV (3.8%), where the percentages are of those energies' mean size. The film is taken to be this form of the crystal, though it may grow in another, or be amorphous.", "method": "Plane-wave PAW DFT. rev-vdW-DF2 made the structures and vibrations, from starts that learned potentials proposed, and r²SCAN+rVV10, optB88-vdW and RPBE are single points on those structures. optB88-vdW is close kin to rev-vdW-DF2, so their agreement shows little, and RPBE has no dispersion, so it binds large fragments too weakly. A star marks what is adsorbed. Each fragment is alone in its cell on a clean face, where a film that grows is crowded and rough. Energies are electronic, with no zero-point energy unless they say so. The slab is Rh48Si48, with its lowest 48 atoms held, in a cell of 1.58 nm² by 25 Å, with a dipole correction. Its k-mesh is 2×2 shifted for structures and 2×2 shifted for energies, which are extrapolated from a Gaussian smearing of 0.2 eV. Each energy had a search for lower electronic states. rev-vdW-DF2's also tested for a magnet, and the other methods have spin only where it found one. Free molecules and solids were relaxed in rev-vdW-DF2 too, in cells and meshes of their own, and each method has one cutoff for them and the slab. Atoms count as bonded within 1.22 times the sum of their covalent radii plus 0.1 Å, and hollows of different stacking aren't told apart. Wavenumbers are with the slab held still, so by the reduced mass the stretch of a bond to one of its atoms is too low, by up to about half where that atom is much the lighter.", "search": "The learned potential PET-MAD relaxed 40 starts, which were made by bringing the free molecule down onto the face, so a form that lies behind a barrier isn't among them. It then tried 16 changes to the lowest. Another learned potential relaxed 96 more starts. DFT relaxed 6 of the proposed structures. Its state came from none of those searches' starts, but from a second search or a saddle's descent.", "known_errors": ["Against 9 binding energies of H, O and small molecules on Ru, Rh and Ir, derived from measurements, the mean absolute error was 0.33 eV (29% of the mean size) in rev-vdW-DF2, 0.49 (43%) in r²SCAN+rVV10, 0.33 (29%) in optB88-vdW and 0.29 (25%) in RPBE. In rev-vdW-DF2, all of them were too strong. RPBE's error is mostly that of NH₃ and two alkanes, which it binds too weakly or not at all. In rev-vdW-DF2, 7 differences between them of over 0.2 eV (0.61 on average) were 25% off, and 100% had the right sign. So rev-vdW-DF2 missed our pass mark (0.2 eV and 25%, with differences under 50% off and 85% right in sign). Trends between faces are barely tested. No measured case had a halogen, a precursor or a large ligand, or was on Mo or a compound.", "A random 75 early fragments were searched again, about three times as hard and from another seed. In rev-vdW-DF2 that found a state over 0.1 eV lower (3% of a mean formation energy) in 6 of them, by at most 0.8 eV. The larger ones among them had had about 50 to 65 starts on PET-MAD, where later ones have 112."], "first_starts_that_became_something_else_on_PET-MAD": {"SiH3SiH2* + H*": 1}, "in_rev-vdW-DF2": {"bonded": "Si to 2 Rh and 1 Si (×2); H to 1 Rh (×2)", "bonds_to_the_slab_Å": {"Si1–Rh(s)": [2.43, 2.48], "Si1–Si(s)": [2.85], "H3–Rh(s)": [1.72], "Si5–Rh(s)": [2.4, 2.52], "Si5–Si(s)": [2.92], "H7–Rh(s)": [1.8]}, "own_bonds_Å": {"Si1–H2": 1.5, "Si1–H3": 1.7, "Si1–H4": 1.5, "Si1–Si5": 2.83, "Si5–H6": 1.5, "Si5–H7": 1.63, "Si5–H8": 1.5}, "bader_charge_e": 0.42, "bader_charges_e": {"Si1": 1.91, "H2": -0.64, "H3": -0.41, "H4": -0.65, "Si5": 1.97, "H6": -0.64, "H7": -0.49, "H8": -0.63}, "work_function_eV": {"clean": 4.84, "with_it": 4.68}, "d_band_centre_of_the_bonded_atoms_when_clean_eV": -2.07, "largest_move_of_a_slab_atom_Å": 0.62, "wavenumbers_cm-1": "139 155 181 230 267 282 363 392 483 509 579 633 693 711 895 923 1062 1187 1460 1522 2061 2076 2096 2114", "poses_and_their_eV_above_it_on_the_structures_mesh": [["Si to 2 Rh and 1 Si (×2); H to 1 Rh (×2)", 0.0], ["H to 1 Rh (×2); Si to 1 Rh and 1 Si; H to 1 Si", 0.42]], "structure_Å": "Si1 0.00 0.00 1.61; H2 -1.21 0.68 2.16; H3 0.82 1.43 1.18; H4 0.84 -0.46 2.76; Si5 -2.02 -1.98 1.64; H6 -2.55 -3.37 1.83; H7 -3.33 -1.02 1.53; H8 -1.54 -1.56 3.00; Rh(s) -0.48 -1.65 -0.17; Rh(s) 1.06 0.84 -0.41; Si(s) 1.94 -1.43 0.10; Rh(s) -3.12 -0.70 -0.23; Si(s) -0.73 -4.04 0.02"}, "doubts": ["Some of these results are doubtful; see the notes after them."], "notes_on_the_results": {"doubts": ["In DFT 4 of its 6 starts didn't stay whole, and the lowest of those became SiH3SiH2* + H*, so this minimum may be a high and short-lived one, whose energy is no guide to how strongly the face binds it."]}, "run_times": ["a search for a fragment's poses with the learned potential PET-MAD (104 atoms): 358 s on 16 vCPUs (AMD EPYC).", "relaxations with a learned potential, and not DFT (104 atoms): 19 s on one shared H100.", "rev-vdW-DF2 relaxation of a slab, 7 runs (96 to 104 atoms): 34 to 426 s each on 16 vCPUs (AMD EPYC, AMD EPYC 9755).", "rev-vdW-DF2 single point on a slab, with a search for lower electronic states, 3 runs (96 to 104 atoms): 30 to 466 s each on 16 vCPUs (AMD EPYC, AMD EPYC 9755).", "r²SCAN+rVV10 single point on a slab, with a search for lower electronic states, 2 runs (96 to 104 atoms): 138 to 264 s each on 16 vCPUs (AMD EPYC, AMD EPYC 9755).", "optB88-vdW single point on a slab, with a search for lower electronic states, 2 runs (96 to 104 atoms): 26 to 67 s each on 16 vCPUs (AMD EPYC, AMD EPYC 9755).", "RPBE single point on a slab, with a search for lower electronic states, 2 runs (96 to 104 atoms): 19 to 54 s each on 16 vCPUs (AMD EPYC, AMD EPYC 9755).", "rev-vdW-DF2 force constants of an adsorbate by finite differences in the DFT code, 2 runs (104 atoms): 859 to 1,021 s each on 16 vCPUs (AMD EPYC 9755)."]}